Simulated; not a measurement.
{"formula": "RbYP4O12", "space_group": "P2_1/c", "property": "effective masses", "method": {"name": "r²SCAN without spin–orbit coupling or phonons, as the bare bands' conductivity masses, averaged over each edge's carriers at 300 K", "program": "The DFT code and BoltzTraP2 26.3.1", "known_error": "We have no test on bands as narrow as its holes', whose masses depend strongly on the functional, and whose real carriers often hop as small polarons, while in our tests the electrons' masses of 12 semiconductors were 8% off HSE06's."}, "notes": ["A carrier's mass is the harmonic mean over directions.", "The distance to the next band is the least at one k-point, among the states within 0.1 eV of the edge.", "A density-of-states mass gives the effective density of states at 300 K, and can lie under the conductivity mass where a band isn't parabolic.", "Values are capped at 50 mₑ. A heavier mass is only rough, and the interpolation's noise can make it far too light.", "Coordinates of k are in the reciprocal axes of the conventional cell.", "The remaining notes are on the crystal's structure and ground state.", "The gap in r²SCAN is typically 20 to 30% too narrow, by our tests."], "values": {"electron_mass_mₑ": 0.56, "electron_masses_by_direction_mₑ": {"at 13° from the normal to the ab plane": 0.54, "along b": 0.56, "at 13° from a": 0.58}, "electron_density_of_states_mass_mₑ": 0.55, "effective_density_of_conduction_states_at_300_K_per_cm3": 1e+19, "conduction_bottom_at": "Γ", "distance_to_the_next_conduction_band_eV": 0.54, "hole_mass_mₑ": 36, "hole_masses_by_direction_mₑ": {"at 6° from a": 22, "along b": 36, "at 6° from the normal to the ab plane": "over 50"}, "hole_density_of_states_mass_mₑ": 19, "effective_density_of_valence_states_at_300_K_per_cm3": 2.1e+21, "valence_top_at": "near k = (0.2, 0.22, −0.57)", "distance_to_the_next_valence_band_eV": 0.0}, "structure": {"cell": {"a": 10.301, "b": 8.882, "c": 12.766, "beta": 124.44}, "sites": [["Rb", "4e", 0.2361, 0.0647, 0.0431], ["Y", "4e", 0.3159, 0.7276, 0.8171], ["P", "4e", 0.0248, 0.0247, 0.2784], ["P", "4e", 0.1984, 0.6096, 0.0235], ["P", "4e", 0.3248, 0.1715, 0.3655], ["P", "4e", 0.3884, 0.093, 0.7416], ["O", "4e", 0.0376, 0.5483, 0.8995], ["O", "4e", 0.0713, 0.586, 0.7172], ["O", "4e", 0.134, 0.5934, 0.3029], ["O", "4e", 0.1547, 0.1564, 0.3425], ["O", "4e", 0.1626, 0.7118, 0.0966], ["O", "4e", 0.2669, 0.0483, 0.5963], ["O", "4e", 0.2782, 0.2089, 0.7546], ["O", "4e", 0.2987, 0.6669, 0.9828], ["O", "4e", 0.3695, 0.0289, 0.3326], ["O", "4e", 0.4247, 0.5402, 0.3245], ["O", "4e", 0.4289, 0.2429, 0.4921], ["O", "4e", 0.4784, 0.6787, 0.7438]], "relaxed_in": "r²SCAN", "starting_structure": "a calculated one from the Materials Project"}, "ground_state": {"method": "r²SCAN", "program": "dft", "energy_above_hull_meV_per_atom": 0, "magnetic_order": "none"}, "notes_on_the_results": {"notes": ["Holes, whose edge lies at a point near k = (0.2, 0.22, −0.57): 21.5 mₑ at 6° from a, 35.7 along b and 120 at 6° from the normal to the ab plane, with a harmonic mean of 36.3. Their density-of-states mass, with all bands and valleys, is 18.9 mₑ. At the edge's own wavevector, the next band lies 0.04 eV lower. Among the states within 0.1 eV of the edge, that vertical distance falls to zero."]}, "run_times": {"this_property": ["r²SCAN single point with band energies, 6 runs (72 atoms, 18 k-points): from 15 s (bands at 1 k-point) to 3.9 min (bands at 320 k-points) on 16 vCPUs, summing to 11 min.", "BoltzTraP2, band interpolation and Boltzmann transport (72 atoms, 19 bands, 229 irreducible k-points): 4 s on 4 vCPUs (AMD EPYC).", "Together these used 3.0 vCPU-hours."]}}